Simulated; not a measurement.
{"formula": "Ni5CuAl2", "space_group": "I4/mmm", "property": "optical response and colour of a metal", "method": {"name": "r²SCAN", "program": "dft", "known_error": "In our tests on 21 metals, its reflectance near 633 nm missed the measured one by 4 percentage points in the median, but by 19 to 28 in copper, TiN and AuAl₂, and in an earlier test by 38 in VN."}, "notes": ["The spectrum is that of independent particles, without local fields or spin–orbit coupling. The free electrons' damping isn't calculated, but taken as 0.1 eV. The transitions between bands are smeared by 0.1 eV, and their lifetimes, which would smooth peaks and dips, are left out.", "A reflectance is a flat surface's at normal incidence, and the colour is that of its mirror reflection in daylight. They and ε are means over polarisations. The film is free-standing and has that mean ε, and the sunlight is AM1.5G. The sphere is far smaller than the wavelength, and a value for a range is a mean over photon energy.", "These are the figures of the magnetic order that is given, and can change much with that order. The plasma energy and colour can be far off if the moments are false.", "The lowest plasmon is taken as the first energy at which ε₁ rises through zero with an ε₂ under 2, or under 5 if that zero is sharp. The strongest peak of energy loss can lie far higher. Over 8 eV ε₁ often grazes zero, so the plasmon can be many eV wide, and another zero could have counted. Its energy hasn't been tested against measurement."], "caution": "The crystal's structure or ground state is in some doubt; see the notes after the results.", "structure": {"cell": {"a": 5.064, "c": 6.911}, "sites": [["Ni", "2a", 0, 0, 0], ["Ni", "8f", 0.25, 0.25, 0.25], ["Cu", "2b", 0, 0, 0.5], ["Al", "4c", 0, 0.5, 0]], "relaxed_in": "r²SCAN", "starting_structure": "a calculated one from the Alexandria database"}, "values": {"unscreened_plasma_energy_of_free_electrons_eV": 3.89, "least_unscreened_plasma_energy_over_polarisations_eV": 3.73, "polarisation_of_plasmon_and_onset": "along c", "lowest_plasmon_eV": 19.17, "interband_onset_eV": null, "reflectance_percent": {"450 nm": 57, "550 nm": 65, "633 nm": 66, "650 nm": 66}, "permittivity_at_633_nm": {"ε1": -11, "ε2": 24}, "interband_ε2": {"0.5 eV": 42, "0.75 eV": 42, "1 eV": 55, "1.25 eV": 52, "1.5 eV": 40, "2 eV": 23, "3 eV": 9.8, "5 eV": 8.1}, "plasmonic_quality_−ε1/ε2_at_633_nm": 0.46, "colour_CIELAB": {"L*": 84, "a*": -1, "b*": 7, "C*": 7}, "sunlight_absorbed_by_an_opaque_piece_percent": 35, "daylight_through_a_10_nm_film_percent": 22, "width_of_hyperbolic_range_eV": 0.0, "absorption_of_a_small_sphere_in_water_um2_per_um3": {"400 to 700 nm": 18, "700 to 1350 nm": 3.3}, "mean_interband_ε2_from_800_to_2500_nm": 47}, "ground_state": {"method": "r²SCAN", "program": "dft", "energy_above_hull_meV_per_atom": 7, "magnetic_order": "ferromagnetic"}, "notes_on_the_results": {"notes": ["The free electrons' plasma energy is 3.89 eV (3.7 across c and 4.2 along c). The plasmon is given for light polarised along c, where the crystal conducts best. That polarisation's ε₁ first rises through zero at 0.62 eV, but with an ε₂ of 50 that is too damped to count as a plasmon. The lowest zero that is sharp, or has little loss, is the plasmon at 19.17 eV.", "Up to 8 eV, the mean ε₂ of the transitions between bands has local peaks of 56 at 1.1 eV and 10 at 4.7 eV. For light polarised along c, the ε₂ of the transitions between bands is already over 1 at 0.3 eV, the lowest energy that is looked at, so no onset is given. A clear window, in which it stays under 1 just above the plasmon, is looked for only where the plasmon lies under 5 eV.", "At 633 nm, depending on the polarisation, it reflects 65% across c and 69% along c, a contrast of 4 points.", "Between 0.5 and 5 eV, a small sphere of it in water absorbs with its most prominent peak at 3.70 eV, where its cross-section for each volume is 53 μm² per μm³ and ε is −1.2 + 6.1i for the polarisation that absorbs most. The sphere's plasmon needs ε₁ near −3.5 and a small ε₂.", "From 1.11 eV to 1.26 eV, ε₁ is negative for one polarisation and positive for another, and that is the widest of several such stretches. But to count as hyperbolic it has to be larger in size than ε₂ in both, and no such range is 0.05 eV wide. Within that stretch it comes nearest at 1.17 eV, where ε is 5.9 + 53i across c and −6.1 + 60i along c.", "The remaining notes are on the crystal's structure and ground state.", "DFT often gives a metal weak moments that the real one lacks, so this one's may not be real."]}, "run_times": {"this_property": ["r²SCAN single point with independent-particle optics (8 atoms, 10×10×10 k-mesh, 115 bands, k·p interpolation between the k-points, spin-polarised): 3.0 min on 4 vCPUs (AMD EPYC)."]}}